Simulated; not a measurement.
{"formula": "Na2TlAcBr6", "space_group": "R3", "property": "refractive index and optical absorption", "method": {"name": "r²SCAN with spin–orbit coupling, by independent particles, with the shift that would give HSE06's gap without the coupling, and without excitons, local fields or phonons", "program": "dft", "known_error": "In our tests it missed 15 measured gaps of compounds of Tl, Pb or Bi by 0.4 eV on average, mostly too low, and eight refractive indices were 4% too high."}, "notes": ["Each transition is smeared by 0.1 eV, which limits how well an onset is placed.", "In our tests on five halides of Tl or Pb, HSE06's gap with the coupling was 0.4 to 1.0 eV narrower than the measured one.", "The remaining notes are on the crystal's structure and ground state.", "Without spin–orbit coupling, the gap in r²SCAN+rVV10 of a halide of Tl or Pb is typically about 10% too narrow.", "With spin–orbit coupling a gap in r²SCAN+rVV10 is usually too narrow, so it needn't be nearer the real one than the gap without."], "structure": {"cell": {"a": 7.667, "c": 20.152}, "sites": [["Na", "3a", 0, 0, 0], ["Na", "3a", 0, 0, 0.4907], ["Tl", "3a", 0, 0, 0.2079], ["Ac", "3a", 0, 0, 0.6907], ["Br", "9b", 0.0195, 0.3203, 0.0879], ["Br", "9b", 0.0129, 0.6031, 0.255]], "relaxed_in": "r²SCAN+rVV10", "starting_structure": "a calculated one from the Alexandria database"}, "values": {"refractive_index_at_long_wavelengths": 1.83, "electronic_permittivity": 3.36, "refractive_index_at_589_nm": 1.88, "refractive_index_at_589_nm_by_polarisation": {"across c": 1.89, "along c": 1.86}, "birefringence_at_long_wavelengths": 0.026, "birefringence_at_589_nm": 0.029, "abbe_number": 24, "onset_of_direct_absorption_at_1_per_μm_eV": 4.61, "onset_above_band_gap_eV": 0.01, "onset_of_direct_absorption_at_10_per_μm_eV": 4.74, "direct_absorption_at_589_nm_per_μm": 0, "efficiency_of_an_ideal_solar_cell_0.5_μm_thick_by_direct_absorption_percent": 0.0}, "ground_state": {"method": "r²SCAN+rVV10", "program": "dft", "energy_above_hull_meV_per_atom": 81, "magnetic_order": "none"}, "notes_on_the_results": {"notes": ["Every transition is moved up by 0.48 eV, which without the coupling would make the least direct gap 4.98 eV, as in HSE06. The coupling narrows r²SCAN's least direct gap by 0.37 eV, to 4.13 eV, which the shift makes 4.61 eV. It narrows r²SCAN's band gap by 0.38 eV, and the same change turns the 4.98 eV in HSE06 into 4.60 eV.", "All polarisations reach 1 per μm together, at 4.61 eV.", "Up to 12 eV, the mean ε₂, smoothed by 0.1 eV, has peaks of 2.1 at 4.9 eV, 4.2 at 6.5 eV and 3.9 at 8.9 eV.", "Without the coupling, by the same functional and shift, absorption would reach 1 per μm at 4.98 eV, which is at its band gap of 4.98 eV; the spread between polarisations would be 0.10 eV; the index at 589 nm would be 1.87; the Abbe number would be 26.3; a film's efficiency would be 0.0%."]}, "run_times": {"this_property": ["r²SCAN single point, 2 runs (10 atoms): 18 s (3×3×3 k-mesh) and 39 s (5×5×5 k-mesh) on 4 vCPUs (Intel Xeon).", "r²SCAN single point with band energies, 2 runs (10 atoms, 3×3×3 k-mesh): 23 s (bands at 3 k-points) and 52 s (bands at 51 k-points) on 4 vCPUs (Intel Xeon).", "HSE06 single point with band energies (10 atoms, 16 k-points, bands at 2 k-points): 14 s on 16 vCPUs (AMD EPYC).", "r²SCAN+SOC single point with band energies (10 atoms, 3×3×3 k-mesh, with a search for the band edges over many further k-points): 4.8 min on 16 vCPUs (Intel Xeon).", "r²SCAN+SOC single point with independent-particle optics (10 atoms, 4×4×4 k-mesh, 12×12×12 k-mesh for the optics, 142 empty bands): 35 min on 32 vCPUs (Intel Xeon).", "r²SCAN single point with independent-particle optics (10 atoms, 4×4×4 k-mesh, 12×12×12 k-mesh for the optics, 71 empty bands): 3.2 min on 16 vCPUs (Intel Xeon).", "r²SCAN single point with independent-particle optics (10 atoms, 4×4×4 k-mesh, 71 empty bands, k·p interpolation between the k-points): 11 min on 4 vCPUs (Intel Xeon).", "Together these used 22 vCPU-hours."]}}